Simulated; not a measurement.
{"formula": "Cs2SnI6", "space_group": "Fm-3m", "property": "an insulator's band gap by Slater's half-occupation idea, a semilocal stand-in for GW", "method": {"name": "the DFT-1/2 method, starting from the crystal as relaxed in r²SCAN+rVV10", "program": "VASP 6.6.1; Quantum ESPRESSO 7.5 for the free atoms' tabulated potentials", "run_in": "PBEsol-1/2", "in_general": "Ferreira, Marques and Teles's method (2008) adds to PBEsol the change in an atom's potential on losing half an electron, cut off to give the widest gap. It is self-consistent, without spin–orbit coupling. Quantum ESPRESSO's atomic code gives that change in the potential, and VASP the levels. Our own scripts trim the change, add it to the PAW data, choose the shells and radii, and find the band edges.", "caveats": ["Its base functional and its rule for d shells were kept here partly because the alternatives overshot measured gaps further, and this crystal may have been among those compared."]}, "notes": ["In plain PBEsol, the valence top's projection on the atoms' orbitals is 85% I p and 13% Sn s. Half an electron was taken from I 5p."], "values": {"band_gap_in_PBEsol-1/2_in_eV": 0.83, "excess_of_the_least_direct_gap_over_the_band_gap_in_PBEsol-1/2_in_eV": 0}, "structure": {"cell": {"a": 11.613}, "sites": [["Cs", "8c", 0.25, 0.25, 0.25], ["Sn", "4a", 0, 0, 0], ["I", "24e", 0.2474, 0, 0]], "relaxed_in": "r²SCAN+rVV10", "starting_structure": "a measured one from the Crystallography Open Database"}, "notes_on_the_results": {"notes": ["Band gap in PBEsol-1/2, by VASP, on the structure that r²SCAN+rVV10 gave: 0.83 eV, direct, at Γ.", "The radius was scanned on a coarser k-mesh, where plain PBEsol gives no gap. With I 5p's potential cut off at 1.73, 2.02 and 2.37 Å, the gap is 0.65, 0.81 and 0.75 eV, so 2.09 Å was taken, at the peak of a curve through those.", "With the correction, the projection is 100% I p at the valence top, and 47% Sn s and 47% I p at the conduction bottom.", "Band gap in r²SCAN+rVV10 itself, by our DFT code in the ground state: 0.26 eV, direct, at Γ."]}, "run_times": {"this_calculation": ["VASP, PBEsol-1/2 ground state and band-edge search, with the coarser runs that choose the correction (9 atoms, 4×4×4 k-mesh): 2.3 min on 16 vCPUs (AMD EPYC)."]}}